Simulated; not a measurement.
{"formula": "RaSeF", "space_group": "C2/m", "property": "spin–orbit splittings at the band edges", "method": {"name": "r²SCAN with spin–orbit coupling", "program": "dft", "known_error": "In our tests on 11 semiconductors with no atom heavier than tellurium, r²SCAN's split-off energies were typically 5% under the measured ones (in Carrier and Wei, arXiv:cond-mat/0403409), while its gaps are usually too narrow, and its spin splittings have had only one test against measurement (Sakano et al., arXiv:1205.3005)."}, "notes": ["The bands, and so the gap, were made self-consistent with spin–orbit coupling, with no atom moved.", "The crystal has an inversion, which with time reversal keeps every level twofold, so no band's spins are split.", "Coordinates of k are in the reciprocal axes of the conventional cell.", "The remaining notes are on the crystal's structure and ground state.", "Nearly all the compounds of Ra from which the hull is built are copies of like elements' compounds, so a missing competing phase is likelier than usual.", "The gap in r²SCAN+rVV10 is typically 20 to 30% too narrow, by our tests."], "values": {"r²SCAN_gap_without_the_coupling_eV": 2.06, "r²SCAN_gap_with_the_coupling_eV": 2.03, "valence_top_at": "zone-boundary point k = (1, 0, −0.5)", "conduction_bottom_at": "near k = (0.2, 0, 0.22)", "valence_spin_splitting_meV": 0, "valence_spin_splitting_coefficient_α_eV_Å": 0, "conduction_spin_splitting_meV": 0, "conduction_spin_splitting_coefficient_α_eV_Å": 0}, "structure": {"cell": {"a": 6.465, "b": 6.562, "c": 7.582, "beta": 104.31}, "sites": [["Ra", "4i", 0.2047, 0, 0.7986], ["Se", "4i", 0.3501, 0, 0.3721], ["F", "4g", 0, 0.2385, 0]], "relaxed_in": "r²SCAN+rVV10", "starting_structure": "a guess, made by putting other elements into another crystal's structure, with its cell estimated from like compounds, by learned potentials and a fit to DFT's volumes"}, "ground_state": {"method": "r²SCAN+rVV10", "program": "dft", "energy_above_hull_meV_per_atom": 0, "magnetic_order": "none"}, "notes_on_the_results": {"notes": ["Without the coupling, neither edge is a threefold level that lies clear of the other bands, so no split-off energy is given."]}, "run_times": {"this_property": ["r²SCAN single point, 2 runs (6 atoms): 12 s (60 k-points) and 28 s (240 k-points) on 4 vCPUs (Intel Xeon).", "r²SCAN single point with band energies, 3 runs (6 atoms, 60 k-points): from 12 s (bands at 15 k-points) to 28 s (bands at 150 k-points) on 4 vCPUs (Intel Xeon), summing to 56 s.", "r²SCAN+SOC single point with band energies (6 atoms, 60 k-points, with a search for the band edges over many further k-points): 66 s on 16 vCPUs (AMD EPYC).", "Together these used 24 vCPU-minutes."]}}